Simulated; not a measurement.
{"formula": "RbLaPd2H6", "space_group": "C2/c", "property": "relaxed structure and formation energy", "method": {"name": "r²SCAN", "program": "dft", "known_error": "On compounds other than oxides and halides in our tests, it missed measured formation enthalpies by 0.06 eV per atom and volumes by 1.6% on average. Its competing phases and elements may have used any of our builds. Put on one zero, their energies agreed within 0.13 meV per atom in nine of ten, but about one magnetic run in fifty ended in another state."}, "notes": ["The hull is built from a list of measured and predicted phases of these elements, in the same method. Most of those were relaxed by a learned potential and then loosely by DFT, which in a few left the potential's cell as it was.", "In our tests the cohesive energies of 22 transition metals missed by 0.4 eV per atom on average, and a compound carries its elements' errors in proportion.", "The formation energy leaves out zero-point energy, which matters with so much hydrogen.", "A label such as H1 counts that element's sites, in the structure's order.", "Our list of phases has no other structure of this formula, so none was compared.", "The gap in r²SCAN is typically 20 to 30% too narrow, by our tests."], "structure": {"cell": {"a": 9.555, "b": 9.235, "c": 8.082, "beta": 115.02}, "sites": [["Rb", "4e", 0, 0.0773, 0.25], ["La", "4e", 0, 0.5519, 0.25], ["Pd", "8f", 0.1814, 0.3254, 0.0976], ["H", "8f", 0.0135, 0.3424, 0.4539], ["H", "8f", 0.1416, 0.2046, 0.9125], ["H", "8f", 0.2426, 0.4421, 0.2789]], "relaxed_in": "r²SCAN", "before_relaxation": {"source": "a calculated one from the Alexandria database", "space_group": "C2/c", "cell": {"a": 9.522, "b": 9.248, "c": 8.049, "beta": 115.71}, "sites": [["Rb", "4e", 0, 0.0784, 0.25], ["La", "4e", 0, 0.5507, 0.25], ["Pd", "8f", 0.1835, 0.3252, 0.1014], ["H", "8f", 0.0153, 0.3426, 0.4557], ["H", "8f", 0.1379, 0.205, 0.9098], ["H", "8f", 0.2469, 0.441, 0.2874]]}}, "values": {"formation_energy_eV_per_atom": -0.4, "energy_above_hull_meV_per_atom": 74, "cohesive_energy_eV_per_atom": 3.09, "band_gap_eV": 1.11, "gap_is_direct": false, "least_direct_gap_eV": 1.14, "density_g_per_cm3": 4.56, "volume_Å3_per_atom": 16.15, "magnetic_order": "none", "dimensions_of_bonding": 3, "is_polar": false, "nearest_neighbours_Å": {"Pd–H": 1.71, "La–H": 2.45, "Rb–H": 2.85}, "neighbours": {"Rb": "6 H (2 at 2.85, 2 at 2.92 and 2 at 2.97 Å)", "La": "8 H at 2.45 to 2.67 Å and 4 Pd (2 at 2.84 and 2 at 3.27 Å, the nearest two 133° apart)", "Pd": "4 H at 1.71 to 1.77 Å, 1 Pd at 2.81 Å and 2 La at 2.84 and 3.27 Å [PdH₄ square, angles 74 to 99°]", "H1": "1 Pd at 1.74 Å, 2 La at 2.51 and 2.64 Å and 1 Rb at 2.92 Å", "H2": "2 Pd at 1.75 and 1.77 Å (106° apart), 1 La at 2.67 Å and 1 Rb at 2.97 Å", "H3": "1 Pd at 1.71 Å, 1 La at 2.45 Å and 1 Rb at 2.85 Å"}, "shortest_distances_of_other_pairs_Å": {"Rb–Pd": 3.4}, "lowest_mixture_of_other_formulas": [{"formula": "LaPdH4", "space_group": "Cmcm", "share_of_atoms": 0.5, "formation_energy_eV_per_atom": -0.567, "structure_is_from": "Alexandria"}, {"formula": "Rb2PdH4", "space_group": "P4_2/mnm", "share_of_atoms": 0.35, "formation_energy_eV_per_atom": -0.344, "structure_is_from": "the Materials Project"}, {"formula": "LaPd4H4", "space_group": "I4", "share_of_atoms": 0.15, "formation_energy_eV_per_atom": -0.466, "structure_is_by_analogy": true}], "energy_above_that_mixture_meV_per_atom": 74}, "notes_on_the_results": {"notes": ["DFT reaches this structure both by itself and after a learned potential has taken the relaxation's first steps. No distortion of lower symmetry was looked for, except any that an order of spins or orbitals brings, so the crystal may be unstable against one.", "Through its 8 H, La shares edges with 2 La and 4 Pd, and corners with 2 Pd. Through its 4 H, Pd shares edges with 2 La and 1 Pd, and a corner with 1 La. That count leaves out Rb.", "The formation energy is relative to bcc Rb, double hcp La, fcc Pd (ferromagnetic in r²SCAN, unlike the real metal; the moments lower that metal by about 10 meV per Pd atom) and H₂ molecules.", "No moments survive from a start with parallel spins.", "The band gap is indirect, from a point near k = (0.43, 0, 0.34) to a point near k = (0.46, 0, 0.13). At their nearest, the two edges' k-points lie 0.17 Å⁻¹ apart. The least direct gap lies at a point near k = (0.47, 0, 0.17). Here k is in the reciprocal axes of the conventional cell."]}, "run_times": {"relaxation_and_ground_state": ["The learned potential PET-MAD, first guess at the structure, which DFT may not use (20 atoms): 12 s on 4 vCPUs (Intel Xeon).", "r²SCAN single point, 2 runs (20 atoms, spin-polarised): 19 s (32 k-points) and 20 s (36 k-points) on 4 vCPUs (Intel Xeon).", "r²SCAN single point (20 atoms, 128 k-points): 12 s on 16 vCPUs (Intel Xeon).", "r²SCAN relaxation, 2 runs (20 atoms): 7 s (24 k-points, 4 steps) and 17 s (64 k-points, 8 steps) on 16 vCPUs (Intel Xeon).", "r²SCAN single point with band energies, 2 runs (20 atoms, 36 k-points): 12 s (bands at 88 k-points) and 12 s (bands at 50 k-points) on 16 vCPUs (Intel Xeon).", "r²SCAN single point with band energies (20 atoms, 36 k-points, bands at 15 k-points): 19 s on 4 vCPUs (Intel Xeon).", "Together these used 21 vCPU-minutes."]}}